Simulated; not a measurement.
{"formula": "W3MoS8", "space_group": "P-6m2", "property": "Raman spectrum", "method": {"name": "harmonic modes at Γ, from force constants by displacements in r²SCAN+rVV10, and Born charges and Raman tensors by perturbation theory in r²SCAN, with Placzek's formula for a powder's areas at 532 nm and 300 K, off resonance", "program": "The DFT code, with our own scripts for the modes, their symmetries and their areas", "known_error": "In our tests on 40 insulators, half of 110 measured Raman lines were met within 1.4%, and nine in ten within 7%; the line of largest area was the one that is measured strongest in 8 of 10 crystals (whose spectra we took from memory), and no efficiency was set against a measured one."}, "notes": ["Strongest means of largest area. Widths aren't calculated, and a narrow line may stand taller.", "Only a few kinds of bond are examined in naming a mode's motion, so it may also stretch others.", "Polar modes are given at their transverse frequencies, with only the Raman area that is scattered within about 15 cm⁻¹ of those. Their longitudinal and oblique waves scatter at other frequencies, and are left out of the lines, the total and the shares.", "The values leave out spin–orbit coupling."], "caution": "Some of these results are doubtful; see the notes after them.", "values": {"lines_allowed_by_symmetry": 16, "strongest_line_cm-1": 356, "strongest_line_percent_of_area": 39, "strongest_line_efficiency_1e-9_per_cm_per_sr": 1500, "total_efficiency_1e-9_per_cm_per_sr": 3700, "lines": [{"frequency_cm-1": 18, "symmetry": "E″", "area_percent_of_strongest": null, "kinetic_energy_and_motion": "W 74%, S 26%"}, {"frequency_cm-1": 19, "symmetry": "E′", "area_percent_of_strongest": null, "kinetic_energy_and_motion": "W 49%, S 30%, Mo 20%"}, {"frequency_cm-1": 27, "symmetry": "E′", "area_percent_of_strongest": null, "kinetic_energy_and_motion": "W 39%, S 32%, Mo 29%"}, {"frequency_cm-1": 31, "symmetry": "A1′", "area_percent_of_strongest": null, "kinetic_energy_and_motion": "W 75%, S 25%"}, {"frequency_cm-1": 286, "symmetry": "E″", "area_percent_of_strongest": "<1", "kinetic_energy_and_motion": "S 100%; stretches Mo–S"}, {"frequency_cm-1": 296, "symmetry": "E″", "area_percent_of_strongest": "<1", "kinetic_energy_and_motion": "S 100%; stretches W–S"}, {"frequency_cm-1": 297, "symmetry": "E′", "area_percent_of_strongest": "<1", "kinetic_energy_and_motion": "S 100%; stretches W–S"}, {"frequency_cm-1": 298, "symmetry": "E″", "area_percent_of_strongest": "<1", "kinetic_energy_and_motion": "S 100%; stretches W–S"}, {"frequency_cm-1": 356, "symmetry": "E′", "area_percent_of_strongest": 8, "kinetic_energy_and_motion": "S 74%, W 26%; stretches W–S"}, {"frequency_cm-1": 356, "symmetry": "E″", "area_percent_of_strongest": "<1", "kinetic_energy_and_motion": "S 74%, W 26%; stretches W–S"}, {"frequency_cm-1": 356, "symmetry": "E′", "area_percent_of_strongest": 100, "kinetic_energy_and_motion": "S 74%, W 26%; stretches W–S"}, {"frequency_cm-1": 384, "symmetry": "E′", "area_percent_of_strongest": 38, "kinetic_energy_and_motion": "S 60%, Mo 40%; stretches Mo–S"}, {"frequency_cm-1": 412, "symmetry": "A1′", "area_percent_of_strongest": 18, "kinetic_energy_and_motion": "S 100%; stretches Mo–S"}, {"frequency_cm-1": 422, "symmetry": "A1′", "area_percent_of_strongest": 3, "kinetic_energy_and_motion": "S 100%; stretches W–S"}, {"frequency_cm-1": 426, "symmetry": "A1′", "area_percent_of_strongest": 87, "kinetic_energy_and_motion": "S 100%; stretches W–S"}, {"frequency_cm-1": 440, "symmetry": "A1′", "area_percent_of_strongest": "<1", "kinetic_energy_and_motion": "S 75%, W 25%; stretches W–S"}], "optical_modes_by_where_symmetry_allows_them": {"Raman": "5A1′ + 5E″", "infrared": "6A2″", "Raman and infrared": "6E′"}, "mean_electronic_permittivity": 10.92}, "structure": {"cell": {"a": 3.171, "c": 24.954}, "sites": [["W", "1a", 0, 0, 0], ["W", "2h", "1/3", "2/3", 0.2503], ["Mo", "1b", 0, 0, 0.5], ["S", "2g", 0, 0, 0.1876], ["S", "2g", 0, 0, 0.3129], ["S", "2h", "1/3", "2/3", 0.0626], ["S", "2h", "1/3", "2/3", 0.4376]], "relaxed_in": "r²SCAN+rVV10", "starting_structure": "a calculated one from the Alexandria database"}, "ground_state": {"method": "r²SCAN+rVV10", "program": "dft", "energy_above_hull_meV_per_atom": 0, "magnetic_order": "none"}, "notes_on_the_results": {"notes": ["Its lines under 50 cm⁻¹ aren't counted among the strongest, in the shares or in the efficiencies. They lie close to the laser's own line, and their areas go nearly as the inverse square of an unsure frequency. As calculated, and in percent of the strongest line above 50 cm⁻¹, those areas are under 1 at 18, under 1 at 19, 13 at 27 and under 1 at 31 cm⁻¹.", "The line at 426 cm⁻¹ is 87% as strong as the strongest, so a small error could make them change places.", "With a least direct gap of only 1.55 eV in r²SCAN+rVV10, the Raman strengths are rough, and in our test a gap of 1.2 eV gave ZnO the wrong strongest line. They grow fast as a gap narrows, so any error in the gap shows in them, and a laser of 2.33 eV that is near the real gap, or above it, gives other strengths, by resonance.", "The lowest frequency is too near zero to tell whether the crystal would distort, since for such a vibration a real one under 20 cm⁻¹ can't be told from an imaginary one.", "In its harmonic spectrum, by frozen waves, a mode at Γ or on the zone's boundary is too soft, beside the calculation's noise, to be sure of its frequency or that it's real.", "The remaining notes are on the crystal's structure and ground state.", "The crystal's relaxation began in space group P3m1 with 12 atoms in the primitive cell, and ended within 0.03 Å of the higher symmetry of space group P-6m2.", "At its size, the gap in r²SCAN+rVV10 is typically 20 to 40% too narrow, by our tests, and can be under half the real one."]}, "run_times": {"this_property": ["r²SCAN+rVV10 finite-difference Γ-point phonons with their ground state (12 atoms, 162 k-points): 58 s on 16 vCPUs (AMD EPYC).", "r²SCAN DFPT permittivity and Born charges with their ground state (12 atoms, 162 k-points, further k-points of its own for the field's response): 23 s on 16 vCPUs (AMD EPYC).", "r²SCAN DFPT Raman tensors and χ⁽²⁾ with their ground state (12 atoms, 49 k-points, 288-point k-mesh for the density and further k-points of its own for the field's response): 90 s on 16 vCPUs (AMD EPYC).", "Together these used 46 vCPU-minutes."]}}